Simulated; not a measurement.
{"material": "amorphous Si₄₄Ca₄₀Al₁₆ oxide", "nominal_atomic_percent": {"Al": 6.35, "Ca": 15.87, "O": 60.32, "Si": 17.46}, "how_its_cells_were_made": "The learned potential PET-MAD-S 1.6 cooled 6 melts of about 99 atoms (starting temperature 3800 to 4400 K) at 84 to 96 K/ps, with its pressure corrected to DFT's, to 45% of their starting temperature, and then to 300 K in a few ps. VASP, in r²SCAN+rVV10 without spin, then relaxed each glass's atoms and volume at 0 K. Springs kept the hot anions from pairing. So fast a quench leaves more disorder than a real glass has, and the composition may really crystallise or unmix.", "cell": "Number 4 of 6. One cell's values scatter about the glass's.", "atoms_in_the_cell": {"Al": 6, "Ca": 16, "O": 59, "Si": 17}, "structure": {"method": "A learned potential's quench, last relaxed in r²SCAN+rVV10 by our DFT code.", "cubic_cell_side_angstrom": 11.146, "positions_angstrom": {"Al": [[1.38, 8.59, 3.63], [2.67, 0.19, 9.35], [0.75, 5.0, 10.96], [2.95, 4.79, 8.73], [5.51, 6.08, 10.07], [6.88, 4.88, 7.6]], "Ca": [[1.68, 5.47, 4.03], [4.46, 3.04, 11.09], [4.3, 8.31, 4.19], [7.72, 10.22, 8.78], [2.35, 7.64, 9.1], [1.37, 10.73, 6.04], [5.8, 0.63, 4.98], [7.34, 8.93, 1.35], [8.89, 1.86, 5.75], [10.2, 0.79, 10.84], [10.43, 7.13, 1.94], [7.92, 5.73, 4.17], [2.14, 9.87, 0.78], [8.22, 4.96, 0.07], [4.54, 3.76, 4.57], [10.94, 11.13, 2.97]], "O": [[5.07, 7.52, 6.49], [8.97, 10.85, 1.71], [0.04, 1.66, 5.4], [9.16, 7.27, 8.71], [6.89, 5.66, 9.12], [4.25, 4.88, 9.9], [5.46, 9.66, 8.07], [2.85, 2.45, 1.68], [5.13, 1.92, 8.63], [1.6, 5.49, 9.55], [9.8, 7.71, 6.24], [1.87, 1.23, 3.74], [5.41, 4.92, 6.62], [7.14, 1.41, 1.22], [7.4, 3.2, 7.66], [2.93, 3.26, 7.99], [2.68, 7.74, 0.22], [9.88, 10.43, 8.99], [0.23, 3.51, 3.46], [0.27, 7.27, 4.21], [1.3, 5.76, 1.36], [3.71, 6.0, 4.93], [1.05, 9.29, 7.76], [9.39, 4.93, 2.27], [4.62, 2.11, 6.14], [9.04, 2.7, 10.92], [7.99, 5.89, 6.62], [10.35, 5.86, 10.7], [3.17, 6.09, 7.55], [6.54, 3.44, 10.9], [0.07, 8.31, 9.95], [8.95, 7.79, 3.67], [8.97, 7.85, 0.21], [3.65, 9.97, 9.88], [1.08, 10.74, 9.88], [2.75, 1.53, 10.49], [7.48, 8.47, 7.15], [0.86, 3.28, 0.02], [2.55, 7.45, 2.87], [2.22, 3.53, 4.99], [3.96, 5.74, 1.64], [7.75, 0.86, 3.89], [6.27, 6.16, 0.54], [7.35, 1.23, 9.62], [8.92, 3.72, 4.52], [5.75, 7.68, 2.55], [3.45, 10.94, 2.15], [7.2, 0.71, 7.1], [6.08, 5.07, 3.07], [5.79, 9.64, 5.37], [4.58, 1.81, 3.47], [9.47, 2.13, 2.45], [0.8, 0.84, 1.08], [4.76, 7.61, 9.56], [10.71, 9.71, 4.75], [6.33, 9.56, 10.53], [2.43, 9.39, 4.72], [2.94, 0.68, 7.7], [0.55, 9.15, 2.2]], "Si": [[1.1, 2.5, 4.51], [9.75, 3.61, 3.14], [1.72, 2.03, 0.54], [10.12, 8.21, 4.73], [5.93, 8.86, 6.73], [8.6, 7.26, 7.2], [9.9, 7.34, 10.15], [8.24, 1.01, 2.37], [5.06, 9.19, 9.63], [3.27, 1.23, 2.78], [3.86, 2.05, 7.53], [4.3, 6.09, 6.41], [2.65, 6.72, 1.41], [5.53, 6.16, 2.01], [7.53, 2.21, 10.97], [6.72, 1.82, 8.18], [0.16, 9.7, 9.01]]}}, "density": {"method": "The volume that VASP's r²SCAN+rVV10 gave after the learned potential's quench.", "known_error": "It was 4% from the measured density (root mean square) in 45 oxide glasses and dense films.", "g_per_cm3": 2.67}, "thermal_conductivity": {"method": "Calculated by the harmonic theory of Allen and Feldman, in r²SCAN+rVV10 without spin, by our plane-wave PAW DFT code. That relaxed the cell's atoms again at its volume, to 0.003 eV/Å, and found its force constants by perturbation theory, at 500 eV and Γ. They were interpolated to 4×4×4 wavevectors, with the long-ranged forces of the Born charges. A mode's diffusivity sums its couplings to the others by the heat flux, and we gave that sum's delta function a Gaussian's standard deviation of 1.3 meV, which is four spacings of the lower half of the modes. The modes have Bose–Einstein statistics, and the structure is frozen at every temperature. Anharmonicity, the long free paths of sound waves, any electrons' heat and a film's interfaces are left out.", "known_error": "It usually reads low, and it failed its check on films. For about 55 bulk oxide glasses at room temperature, it gave a median 0.8 of the measured value, and 0.65 to 1.1 for eight in ten. About a quarter of those were measured as diffusivities, which we multiplied by our own heat capacities. For 19 oxide and nitride films the median was 0.8 too, but that range was 0.5 to 1.6, and it predicted the changes between one laboratory's films no better than assuming none. In–Zn and In–Ga–Zn oxides read 0.45 to 0.75, and no oxide of Hf or Zr could be checked. Other temperatures are nearly unchecked, and the cold values can be much lower still, as Si₃N₄'s was at 100 K.", "at_300_k_w_per_m_k": 0.811, "along_x_y_and_z_at_300_k_w_per_m_k": [0.898, 0.765, 0.77], "by_temperature_w_per_m_k": {"100 K": 0.442, "150 K": 0.597, "200 K": 0.696, "250 K": 0.763, "300 K": 0.811, "400 K": 0.873, "500 K": 0.911, "600 K": 0.934}}, "dielectric_response": {"method": "Perturbation theory in r²SCAN+rVV10 by our DFT code, on a shifted 2×2×2 mesh, with the ions' part from the harmonic modes at Γ. One soft mode can dominate that part in a cell.", "known_error": "These weren't themselves checked against measurements. In 356 oxide cells both constants were a median 2% above those of a method in VASP, whose static constant erred by about 25% against measured oxides. That one was 1.6 to 1.8 times too high for five of nine films with much La or Zr, and only 0.4 to 0.6 of the four highest measured constants, those of Nb₂O₅, SrTa₂O₆, LaLuO₃ and a bismuth borate.", "electronic_dielectric_constant": 2.56, "static_dielectric_constant": 7.78, "mean_born_charges_e": {"Al": 2.59, "Ca": 2.32, "O": -1.76, "Si": 3.01}}, "run_times": ["r²SCAN+rVV10 relaxation, perturbation theory with a field and Allen–Feldman sums in our DFT code (98 atoms): 428 s on 16 vCPUs (AMD EPYC)."]}